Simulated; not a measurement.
{"material": "amorphous Zr₅₄Ti₂₁Fe₁₈Ni₇", "nominal_atomic_percent": {"Fe": 18.0, "Ni": 7.0, "Ti": 21.0, "Zr": 54.0}, "how_its_cells_were_made": "The learned potential PET-OMat-S 1.0 cooled 6 melts of about 100 atoms (starting temperature 1600 to 1800 K) at 12 to 14 K/ps, with its pressure corrected to DFT's, to 45% of their starting temperature, and then to 300 K in a few ps. VASP, in r²SCAN at one k-point, with collinear spin from a ferromagnetic start, then relaxed each glass's atoms and volume at 0 K. So fast a quench leaves more disorder than a real glass has, and the composition may really crystallise or unmix.", "cell": "Number 5 of 5. One cell's values scatter about the glass's.", "atoms_in_the_cell": {"Fe": 18, "Ni": 7, "Ti": 21, "Zr": 54}, "structure": {"method": "A learned potential's quench, relaxed in r²SCAN by VASP.", "cubic_cell_side_angstrom": 12.361, "positions_angstrom": {"Fe": [[3.83, 8.25, 3.84], [4.17, 4.32, 4.25], [6.43, 4.85, 3.31], [6.88, 5.39, 9.93], [10.1, 2.07, 9.76], [9.32, 9.74, 3.54], [1.74, 11.77, 10.89], [0.58, 4.48, 6.65], [11.69, 1.05, 5.05], [3.58, 6.36, 7.65], [3.0, 3.47, 11.3], [6.22, 8.36, 6.6], [11.75, 4.75, 2.32], [7.8, 6.04, 1.77], [0.63, 12.02, 8.78], [5.38, 11.04, 5.89], [7.02, 0.42, 0.13], [10.73, 8.44, 0.36]], "Ni": [[2.45, 1.31, 2.19], [10.61, 12.07, 2.56], [0.32, 7.28, 2.94], [0.99, 4.87, 10.96], [6.3, 0.18, 4.31], [8.82, 10.57, 8.92], [6.13, 2.94, 8.61]], "Ti": [[2.47, 11.09, 0.9], [2.57, 8.4, 1.95], [2.78, 1.34, 12.05], [5.01, 6.4, 5.08], [4.86, 7.55, 8.94], [11.29, 3.96, 8.48], [6.3, 4.89, 0.18], [9.63, 8.93, 10.73], [3.48, 10.64, 3.85], [2.1, 7.09, 9.93], [2.45, 5.9, 5.66], [9.07, 6.41, 11.96], [9.97, 10.79, 0.41], [10.93, 2.96, 5.81], [3.48, 11.74, 6.88], [9.11, 5.44, 9.38], [10.85, 11.82, 10.27], [2.38, 5.76, 2.82], [9.25, 4.28, 1.46], [10.66, 8.51, 5.18], [10.73, 11.24, 4.87]], "Zr": [[3.46, 8.94, 11.45], [0.27, 9.56, 11.28], [1.14, 1.78, 6.83], [2.29, 9.94, 8.94], [1.53, 3.23, 4.12], [11.94, 9.74, 2.33], [10.17, 6.94, 2.54], [11.03, 4.16, 11.67], [5.76, 10.28, 8.53], [0.38, 1.95, 10.2], [3.33, 1.37, 9.14], [6.41, 2.98, 5.13], [0.33, 6.71, 0.45], [7.92, 7.3, 4.75], [11.53, 6.83, 9.89], [11.98, 5.65, 4.79], [7.87, 0.47, 9.73], [8.49, 3.0, 7.64], [4.59, 11.67, 11.01], [5.53, 2.19, 11.38], [1.12, 3.46, 0.95], [9.53, 1.28, 0.11], [4.1, 3.52, 1.82], [10.46, 0.42, 7.56], [1.02, 12.36, 3.64], [5.25, 6.84, 2.14], [6.19, 9.54, 4.05], [8.2, 10.45, 6.36], [3.89, 1.25, 4.68], [8.76, 1.07, 4.97], [8.07, 8.68, 1.44], [3.32, 5.96, 12.34], [0.01, 0.26, 0.45], [1.8, 4.42, 8.66], [10.98, 2.26, 2.85], [8.15, 3.34, 11.02], [8.91, 4.45, 4.35], [3.68, 8.82, 6.42], [7.93, 11.74, 2.38], [3.93, 3.46, 6.74], [0.66, 7.23, 7.37], [7.97, 8.0, 8.51], [11.08, 9.59, 8.1], [6.36, 7.51, 11.4], [0.79, 11.07, 6.44], [7.28, 10.44, 11.42], [1.24, 8.69, 4.72], [7.11, 2.5, 2.02], [4.58, 4.67, 9.75], [6.06, 0.83, 7.19], [5.14, 9.84, 1.28], [9.96, 6.13, 6.88], [6.61, 5.51, 7.27], [4.92, 0.36, 1.84]]}}, "density": {"method": "The volume that VASP's r²SCAN gave after the learned potential's quench.", "known_error": "Against 31 measured amorphous metals it was 3% high on average, and its root-mean-square error in a change was 9%.", "g_per_cm3": 6.46}}